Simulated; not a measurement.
{"formula": "MnSe", "space_group": "P6_3/mmc", "property": "electric field gradients and quadrupole couplings", "method": {"name": "r²SCAN", "program": "dft", "known_error": "In our tests on 74 crystals, none a known magnet or with a U, 83 quadrupole couplings lay typically 10% from the measured ones, but small ones can be far off, and in four salts with nearly degenerate d orbitals Fe's Mössbauer splittings were mostly 1.6 to 3 times too large."}, "notes": ["The gradients are for atoms at rest. Vzz is the tensor's principal value of largest size. A coupling is the size of eQVzz/h, for the isotope's tabulated quadrupole moment Q (Stone, IAEA, INDC(NDS)-0833, 2021).", "The gradients are those of the magnetic state, whose order, uneven filling of the orbitals or slight distortion can give a site a gradient or an asymmetry that the structure's symmetry forbids. Where it makes a site's atoms differ, the largest is given. An NQR line leaves out the hyperfine field of that order, which would split it.", "The remaining notes are on the crystal's structure and ground state.", "A real form can lie above another if it is made at high pressure or temperature. DFT can also misrank two forms, as r²SCAN puts rutile above anatase, and hcp Co above bcc.", "The competing phase MnSe in space group F-43m has its ions in tetrahedra, and isn't the usual form, which is rock salt.", "r²SCAN can choose the wrong magnetic order, or give one to a crystal that really has none."], "caution": "The crystal's structure or ground state is in some doubt; see the notes after the results.", "values": {"sites": {"Mn": {"Vzz_1e21_V_per_m2": -0.55, "asymmetry": 0.0, "Vzz_axis": "along c", "isotope": "55Mn", "quadrupole_coupling_size_MHz": 4.4, "highest_NQR_line_MHz": 1.32}, "Se": {"Vzz_1e21_V_per_m2": -0.92, "asymmetry": 0.0}}}, "structure": {"cell": {"a": 3.812, "c": 6.272}, "sites": [["Mn", "2a", 0, 0, 0], ["Se", "2c", "1/3", "2/3", 0.25]], "relaxed_in": "r²SCAN", "starting_structure": "a calculated one from the Materials Project"}, "ground_state": {"method": "r²SCAN", "program": "dft", "energy_above_hull_meV_per_atom": 14, "magnetic_order": "antiferromagnetic"}, "notes_on_the_results": {"notes": ["By Löwdin's projections, Mn's d orbitals hold 5.41 electrons, and dxy + dx²−y² − (dxz + dyz)/2 − dz² is −0.01, with z along the axis of Vzz. These counts move charge from anions to cations, so they compare only between sites with like neighbours, and to about 0.03 electron. A positive imbalance makes Vzz more positive, but uneven p orbitals, which aren't counted, often outweigh it.", "The remaining notes are on the crystal's structure and ground state.", "The crystal lies 14 meV per atom above another structure of this formula, a measured one (COD 1010117) in space group F-43m.", "Without a U, the gap in r²SCAN of a compound with moments on an open d shell can be several times too narrow."]}, "run_times": {"this_property": ["r²SCAN single point with electric field gradients (4 atoms, 600 k-points, spin-polarised): 16 s on 4 vCPUs (AMD EPYC).", "r²SCAN single point (4 atoms, 600 k-points, spin-polarised): 14 s on 4 vCPUs (AMD EPYC).", "Together these used 2.0 vCPU-minutes."]}}